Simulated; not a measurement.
{"material": "perovskite SrTiO₃ with 1 Y for Sr and 1 Al for Ti in 8 formula units, with its cations in a quasi-random order, stress-free", "wanted": "its permittivity, soft modes and gap, as a capacitor's dielectric", "series": ["perovskite SrTiO₃ with 1 M for Sr and 1 Al for Ti in 8 formula units, with its cations in a quasi-random order, stress-free: M changes", "perovskite SrTiO₃ with n times 1 Y for Sr and 1 Al for Ti, with its cations in a quasi-random order, stress-free: the share changes", "perovskite ATiO₃ with 1 Y for A and 1 Al for Ti in 8 formula units, with its cations in a quasi-random order, stress-free: A changes"], "method": "Plane-wave PAW DFT in VASP 6.6.1 (a patched build, r10), at 0 K and without spin, in a neutral periodic cell, Sr₇YTi₇AlO₂₄. It has a cutoff of 600 eV, mostly the GW potentials, a correction for Pulay stress, and 8 k-points, moved a quarter of a step off Γ. Its cations' order is the one in that cell whose pair correlations are nearest to a random alloy's. The learned potential PET-MAD searched for distortions from 34 shaken starts, and PBEsol relaxed its lowest 3 minima and went on from the lowest. Each functional relaxed the atoms and the lattice itself, and went on downhill wherever a vibration at Γ was unstable, alone or with a strain, whose stiffness was taken from the learned potential. So only distortions with this cell's period were tried. Force constants are by central differences: along all 117 directions in PBEsol, and along the soft and polar ones (15 in r²SCAN+rVV10 and 15 in the LDA) in the others, with PBEsol's between the rest. Optical permittivities and Born charges are by perturbation theory, which VASP doesn't have for meta-GGAs. So each permittivity that is labelled r²SCAN+rVV10 has that functional's structure and forces, but PBEsol's optical part and Born charges on that structure. For fields of 1 MV/cm, the atoms are relaxed at fixed strain under the field's forces on their zero-field Born charges, with the symmetry that the field leaves. Gaps are on a finer mesh through Γ. A hybrid's is for the r²SCAN+rVV10 structure, as PBEsol's gap there plus the hybrid's change from it on a coarse mesh. The dielectric-dependent hybrid is PBE0 with its share of exact exchange set to 1 over PBEsol's mean optical permittivity there.", "definitions": "Permittivities are relative and at fixed strain, for one domain with classical ions at 0 K, and have no part from moving walls, hopping defects or carriers. a, b and c are the conventional axes of the ideal perovskite structure, as this cell deforms them. Where it shears them, values along a, b and c are along the three perpendicular directions that lie nearest to them. A mean is a third of the trace. A numerical range is for every force constant being 0.1 eV/Å² stiffer or softer, and a permittivity is given as over a value where a direction that carries a dipole is too flat to resolve. The permittivity between two fields is the change in electric displacement over the change in field, each applied to the relaxed cell. An axis's soft mode is the lowest transverse vibration that gives at least a tenth of the ions' permittivity along it, or else the one that gives most. Where several give about a tenth, a slight change in the forces can change which that is. A negative frequency is an imaginary one. A polar distortion is one that allows a polarisation which the ions on their ideal sites wouldn't, and may be only a dopant's off-centring. Shifts are from the nearest ideal sites, less the anions' mean shift. Their polarisation has no part from the electrons, and includes that of the atoms that move around a dopant or vacancy, which isn't ferroelectricity. Space groups hold within 0.012 Å, and coordinations are Hoppe's effective ones. A cell's framework is the bonds of the cations on Ti's sites, up to 1.3 times each one's mean length. The cell counts as its phase while it keeps most of the ideal framework's bonds, gains few others, and keeps roughly its shape, so it may be tilted, distorted, or rebuilt around a dopant.", "known_errors": ["Against measurements, where the first method is judged by marks that were set beforehand. In these checks alone, a cell with any polar distortion counts as having a 1/ε of 0, since none of the measured crystals is ferroelectric.", "1/ε of titanates and KTaO₃ at room temperature, in r²SCAN+rVV10, PBEsol and the LDA: 5 values are off by a mean 46%, 61% and 32%, or with signs −43%, −61% and −12% (mark 20%). That misses. Scored again afterwards, with each polar cell's own permittivity: 5 values are off by a mean 36%, 42% and 32%, or with signs −33%, −41% and −12%.", "1/ε of rutile, titanates and BaZrO₃ under 50 K, in r²SCAN+rVV10, PBEsol and the LDA: 6 values are off by a mean 32%, 49% and 31%, or with signs −27%, −49% and −2.7% (mark 20%). That misses.", "1/ε between undoped oxides or their axes, in r²SCAN+rVV10, PBEsol and the LDA: 20 changes are off by 23%, 24% and 26% of their mean size (mark 50%); the sign is right in 20, 20 and 20 of 20 (mark 80%). That passes. Scored again afterwards, with each polar cell's own permittivity: 20 changes are off by 24%, 26% and 26% of their mean size; the sign is right in 20, 19 and 20 of 20.", "1/ε with doping or alloying, in rutile, perovskites and MgO, where Al in rutile has only a sign, in r²SCAN+rVV10, PBEsol and the LDA: 7 changes are off by 132%, 122% and 136% of their mean size (mark 50%); the sign is right in 8, 5 and 7 of 10 (mark 80%). That misses. Scored again afterwards, with each polar cell's own permittivity: 7 changes are off by 62%, 72% and 63% of their mean size; the sign is right in 8, 6 and 7 of 10.", "Whether a crystal, alloy or strained film is ferroelectric when cold, in r²SCAN+rVV10, PBEsol and the LDA: it's right in 17, 15 and 17 of 19 (mark 80%). That passes.", "SrTiO₃'s permittivity between ±1 MV/cm at room temperature, from a fit that is probably extrapolated, and which of two directions in rutile a field lowers more, in r²SCAN+rVV10, PBEsol and the LDA: 1 value is off by 39%, 54% and 17%, or with signs 39%, 54% and 17% (mark 30%); the sign is right in 1, 1 and 1 of 1 (mark 100%). That misses.", "Undoped oxides' soft modes at room temperature, in r²SCAN+rVV10, PBEsol and the LDA: 11 values are off by a mean 17%, 27% and 15%, or with signs −14%, −27% and −9% (mark 15%). That misses.", "Undoped oxides' lattice constants at room temperature, in r²SCAN+rVV10, PBEsol and the LDA: 12 values are off by a mean 0.2%, 0.3% and 1.2%, or with signs −0.2%, −0.3% and −1.2% (mark 0.5%). That passes.", "Undoped oxides' optical permittivity, which for the first method is PBEsol's on its structure, in r²SCAN+rVV10, PBEsol and the LDA: 7 values are off by a mean 15%, 16% and 15%, or with signs 15%, 16% and 15% (mark 10%). That misses.", "Undoped oxides' gaps, mostly optical ones, in HSE06, the dielectric-dependent hybrid, r²SCAN+rVV10, PBEsol and the LDA: 18 values are off by a mean 8%, 6%, 29%, 42% and 40%, or with signs −2.6%, 3.0%, −29%, −42% and −40% (mark 10%); 11 changes are off by 38%, 20%, 38%, 48% and 43% of their mean size (mark 50%); the sign is right in 10, 11, 10, 9 and 10 of 11 (mark 80%). That passes.", "Undoped SrTiO₃ is slightly ferroelectric here in r²SCAN+rVV10 and PBEsol, but not in the LDA, so a change that undoes this can raise its permittivity. The real crystal isn't polar even when cold, because of its ions' quantum motion, which is left out here.", "A ferroelectric cell's permittivity is that of one frozen domain. So a dopant or strain that makes it more polar can lower it here, and yet raise it at room temperature, by bringing the Curie point nearer. No such permittivity has a check against measurements.", "A finer k-mesh moved a soft mode's force constant by up to 0.1 eV/Å² in rutile, anatase and SrTiO₃, which is about 3% of a permittivity of 100, and 30% of one of 1,000. Equivalent axes can differ by as much. Four cases were repeated whole on finer meshes, which moved their gaps by under 1%.", "In the first 63 repeats in Quantum ESPRESSO, with other potentials, PBEsol's 1/ε differed by a median 3%. Soft crystals differed more: KTaO₃'s permittivity was about 330 here and 2,500 there, and BaO's 109 and 75.", "A doped cell is one arrangement, and not an average over them. So the arrangement, and the cell's shape, can decide the sign of a change, and of a trend with the share.", "The learned potential slightly favours polar forms. Of the first 135 cells that were searched again from another seed, two ended lower, by 1 and 4 meV per formula unit. "], "doubts": ["Some of these results are doubtful; see the notes after them."], "static_permittivity_along_a_b_c": {"r²SCAN+rVV10": [232, 107, 96.3], "PBEsol": [185, 107, 86.2], "LDA": [146, 100, 91.1]}, "mean_static_permittivity": {"r²SCAN+rVV10": 145, "PBEsol": 126, "LDA": 112}, "principal_static_permittivities": {"r²SCAN+rVV10": [86.5, 115, 233], "PBEsol": [80.8, 112, 186], "LDA": [86.4, 102, 149]}, "optical_permittivity_along_a_b_c": {"PBEsol on the r²SCAN+rVV10 structure": [5.93, 5.94, 5.79], "PBEsol": [5.89, 5.9, 5.75], "LDA": [5.94, 5.98, 5.84]}, "along a (the most polarisable axis in PBEsol)": {"static_permittivity's_numerical_range": {"r²SCAN+rVV10": [206, 266], "PBEsol": [170, 206], "LDA": [136, 158]}, "permittivity_between_fields_of_±1_MV_per_cm": {"r²SCAN+rVV10": 136, "PBEsol": 142, "LDA": 113}, "polarisation_gained_in_each_field_uC_per_cm2": {"r²SCAN+rVV10": [13.79, 10.03], "PBEsol": [15.56, 9.36], "LDA": [10.95, 8.92]}, "energy_stored_in_each_field_J_per_cm3": {"r²SCAN+rVV10": [5.36, 4.14], "PBEsol": [5.84, 4.02], "LDA": [4.88, 3.95]}}, "soft_mode_along_a_b_c_per_cm": {"r²SCAN+rVV10": [69, 80, 69], "PBEsol": [81, 78, 81], "LDA": [86, 82, 86]}, "its_share_of_the_ions'_permittivity": {"r²SCAN+rVV10": [0.26, 0.13, 0.11], "PBEsol": [0.32, 0.2, 0.11], "LDA": [0.18, 0.17, 0.12]}, "the_cell's_lowest_and_highest_optical_vibration_per_cm": {"PBEsol": [71, 810]}, "gap_eV": {"r²SCAN+rVV10": 2.52, "PBEsol": 2.2, "LDA": 2.15, "HSE06": 3.66, "dielectric-dependent hybrid": 3.67}, "dielectric-dependent_hybrid's_share_of_exact_exchange": 0.17, "space_group": {"r²SCAN+rVV10": "P1, with a polar distortion", "PBEsol": "P1, with a polar distortion", "LDA": "P1, with a polar distortion"}, "a_b_c_A": {"r²SCAN+rVV10": [3.862, 3.87, 3.879], "PBEsol": [3.855, 3.865, 3.877], "LDA": [3.821, 3.831, 3.836]}, "angles_deg": {"r²SCAN+rVV10": [90.0, 90.0, 90.1], "PBEsol": [90.0, 90.0, 90.1], "LDA": [90.0, 90.0, 90.1]}, "volume_per_formula_unit_A3": {"r²SCAN+rVV10": 57.98, "PBEsol": 57.77, "LDA": 56.16}, "mean_polar_shift_of_Ti_along_a_b_c_A": {"r²SCAN+rVV10": [-0.013, -0.032, -0.046], "PBEsol": [-0.021, -0.037, -0.055], "LDA": [-0.011, -0.025, -0.037]}, "polarisation_of_the_ions'_shifts_by_formal_charges_uC_per_cm2": {"r²SCAN+rVV10": 10.5, "PBEsol": 12.4, "LDA": 9.3}, "mean_angle_at_the_anions_that_join_octahedra_deg": {"r²SCAN+rVV10": 166.7, "PBEsol": 165.4, "LDA": 165.2}, "what_explains_them_in_r²SCAN+rVV10": {"by_element": {"Sr": {"mean_bond_A": 2.695, "shortest_bond_A": 2.518, "coordination": 10.8, "largest_shift_A": 0.1, "mean_PBEsol_born_charge_along_a_b_c_e": [2.54, 2.55, 2.58]}, "Y": {"mean_bond_A": 2.497, "shortest_bond_A": 2.357, "coordination": 8.7, "largest_shift_A": 0.31, "mean_PBEsol_born_charge_along_a_b_c_e": [3.93, 4.14, 3.75]}, "Ti": {"mean_bond_A": 1.949, "shortest_bond_A": 1.875, "coordination": 5.9, "largest_shift_A": 0.1, "mean_PBEsol_born_charge_along_a_b_c_e": [6.8, 6.79, 6.49]}, "Al": {"mean_bond_A": 1.925, "shortest_bond_A": 1.916, "coordination": 6.0, "largest_shift_A": 0.04, "mean_PBEsol_born_charge_along_a_b_c_e": [3.91, 3.92, 3.98]}, "O": {"largest_shift_A": 0.47, "mean_PBEsol_born_charge_along_a_b_c_e": [-3.05, -3.06, -2.97]}}, "framework's_bonds": {"ideal": 48, "lost": 0, "new": 0}, "valence_edge": {"over_the_mean_potential_at_the_oxygen_cores_eV": 122.19, "elements'_shares": {"O": 0.97}}, "conduction_edge": {"over_the_mean_potential_at_the_oxygen_cores_eV": 124.71, "elements'_shares": {"Ti": 0.93, "O": 0.05}}}, "changes": {"from": "perovskite SrTiO₃, stress-free", "1000 over the mean static permittivity": {"r²SCAN+rVV10": 5.4, "PBEsol": 4.8, "LDA": 7.4, "methods_agree_on_the_sign": "yes"}, "the permittivity between fields of ±1 MV/cm along the most polarisable axis": {"r²SCAN+rVV10": -103.0, "PBEsol": -125.0, "LDA": -82.0, "methods_agree_on_the_sign": "yes"}, "the gap, in eV": {"r²SCAN+rVV10": 0.14, "PBEsol": 0.08, "LDA": 0.17, "HSE06": 0.17, "dielectric-dependent hybrid": 0.25, "methods_agree_on_the_sign": "yes"}}, "r²SCAN+rVV10_structure": {"cell_A": [[7.724, -0.005, -0.001], [-0.005, 7.74, 0.0], [-0.001, 0.0, 7.759]], "fractional_positions": {"Sr": "0.0031 0.9912 0.9996; 0.0032 0.4964 0.0001; 0.0037 0.4971 0.4924; 0.4945 0.9973 0.0070; 0.4963 0.9988 0.5012; 0.4937 0.5057 0.9989; 0.4935 0.5111 0.4969", "Y": "0.0078 0.9789 0.4708", "Ti": "0.2500 0.2515 0.2469; 0.2466 0.2453 0.7471; 0.2482 0.7502 0.7496; 0.7492 0.2487 0.2447; 0.7509 0.2421 0.7448; 0.7463 0.7469 0.2463; 0.7505 0.7483 0.7459", "Al": "0.2495 0.7489 0.2488", "O": "0.2782 0.2559 0.0035; 0.9996 0.2571 0.2264; 0.2343 0.9972 0.2501; 0.2081 0.2266 0.5035; 0.0008 0.2372 0.7866; 0.2728 0.0030 0.7613; 0.2371 0.7431 0.0009; 0.0023 0.7513 0.2690; 0.2553 0.5011 0.2608; 0.2543 0.7653 0.4978; 0.0003 0.7911 0.7255; 0.2304 0.5022 0.7410; 0.7229 0.2723 0.0056; 0.5006 0.2416 0.2846; 0.7637 0.0003 0.2341; 0.7946 0.2109 0.5051; 0.5012 0.2720 0.7192; 0.7272 0.0034 0.7799; 0.7660 0.7297 0.0004; 0.4983 0.7566 0.2407; 0.7448 0.5001 0.2792; 0.7473 0.7840 0.5005; 0.5014 0.7349 0.7551; 0.7718 0.5046 0.7282"}}, "notes_on_the_results": {"doubts": ["In r²SCAN+rVV10, PBEsol and the LDA the cell is polar, so its permittivity may be a frozen ferroelectric's, and far from that at room temperature."]}, "run_times": ["a search with the learned potential PET-MAD, 3 runs (20 to 40 atoms): 88 to 219 s each on 16 vCPUs (AMD EPYC).", "PBEsol relaxation in VASP, 4 runs (40 atoms): 290 to 578 s each on 32 vCPUs (AMD EPYC).", "PBEsol forces on displaced atoms in VASP, 13 runs (40 atoms): 1,141 to 2,331 s each on 32 vCPUs (AMD EPYC, Intel Xeon).", "r²SCAN+rVV10 relaxation in VASP (40 atoms): 1,286 s on 32 vCPUs (Intel Xeon).", "PBEsol permittivity and Born charges by perturbation theory in VASP, 2 runs (40 atoms): 1,096 to 2,122 s each on 32 vCPUs (AMD EPYC, Intel Xeon).", "r²SCAN+rVV10 forces on displaced atoms in VASP, 6 runs (40 atoms): 861 to 1,436 s each on 32 vCPUs (AMD EPYC).", "r²SCAN+rVV10 relaxation under constant forces in VASP, 4 runs (40 atoms): 1,276 to 1,647 s each on 32 vCPUs (AMD EPYC).", "r²SCAN+rVV10 levels on a fine mesh in VASP (40 atoms): 779 s on 32 vCPUs (AMD EPYC).", "PBEsol relaxation under constant forces in VASP, 2 runs (40 atoms): 468 to 471 s each on 32 vCPUs (AMD EPYC, Intel Xeon).", "PBEsol levels on a fine mesh in VASP, 2 runs (40 atoms): 625 to 637 s each on 32 vCPUs (AMD EPYC).", "LDA relaxation in VASP (40 atoms): 425 s on 32 vCPUs (AMD EPYC).", "LDA forces on displaced atoms in VASP, 2 runs (40 atoms): 1,286 to 1,670 s each on 32 vCPUs (AMD EPYC).", "LDA permittivity and Born charges by perturbation theory in VASP (40 atoms): 1,673 s on 32 vCPUs (AMD EPYC).", "LDA relaxation under constant forces in VASP, 2 runs (40 atoms): 442 to 552 s each on 32 vCPUs (AMD EPYC, Intel Xeon).", "LDA levels on a fine mesh in VASP (40 atoms): 667 s on 32 vCPUs (AMD EPYC).", "HSE06 single point in VASP, 3 runs (20 to 40 atoms): 238 to 972 s each on 32 vCPUs (AMD EPYC).", "dielectric-dependent hybrid single point in VASP (40 atoms): 734 s on 32 vCPUs (Intel Xeon).", "PBEsol relaxation in VASP, 4 runs (20 atoms): 72 to 316 s each on 16 vCPUs (AMD EPYC).", "PBEsol forces on displaced atoms in VASP, 4 runs (20 atoms): 243 to 1,289 s each on 16 vCPUs (AMD EPYC, Intel Xeon).", "r²SCAN+rVV10 relaxation in VASP, 3 runs (20 atoms): 293 to 1,237 s each on 16 vCPUs (AMD EPYC).", "PBEsol permittivity and Born charges by perturbation theory in VASP, 2 runs (20 atoms): 324 to 1,308 s each on 16 vCPUs (AMD EPYC).", "r²SCAN+rVV10 forces on displaced atoms in VASP, 5 runs (20 atoms): 353 to 840 s each on 16 vCPUs (AMD EPYC, Intel Xeon).", "LDA relaxation in VASP, 2 runs (20 atoms): 111 to 856 s each on 16 vCPUs (AMD EPYC).", "LDA forces on displaced atoms in VASP, 3 runs (20 atoms): 135 to 312 s each on 16 vCPUs (AMD EPYC, Intel Xeon).", "PBEsol levels on a fine mesh in VASP, 2 runs (20 atoms): 95 to 176 s each on 16 vCPUs (AMD EPYC)."]}